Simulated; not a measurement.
{"formula": "La2RuZn2", "space_group": "C2/m", "property": "relaxed structure and formation energy", "method": {"name": "r²SCAN", "program": "dft", "known_error": "On alloys and other crystals with few anions or none in our tests, it missed measured formation enthalpies by 0.05 eV per atom and volumes by 1.5% on average. Its competing phases and elements may have used any of our builds. Put on one zero, their energies agreed within 0.13 meV per atom in nine of ten, but about one magnetic run in fifty ended in another state."}, "notes": ["A learned potential took the relaxation's first steps, and DFT finished it. No distortion of lower symmetry was looked for, except any that an order of spins or orbitals brings, so the crystal may be unstable against one.", "The hull is built from a list of measured and predicted phases of these elements, in the same method. Most of those were relaxed by a learned potential and then loosely by DFT, which in a few left the potential's cell as it was.", "In our tests the cohesive energies of 22 transition metals missed by 0.4 eV per atom on average, and a compound carries its elements' errors in proportion.", "The states at the Fermi level are averaged over about 0.1 eV.", "A label such as La1 counts that element's sites, in the structure's order.", "The formation energy is relative to double hcp La, hcp Ru and hcp Zn.", "Our list of phases has no other structure of this formula, so none was compared."], "values": {"formation_energy_eV_per_atom": -0.346, "energy_above_hull_meV_per_atom": 48, "cohesive_energy_eV_per_atom": 3.77, "band_gap_eV": 0.0, "states_at_fermi_level_per_eV_per_atom": 0.68, "unenhanced_sommerfeld_coefficient_mJ_per_K2_per_mol_of_atoms": 1.59, "density_g_per_cm3": 6.97, "volume_Å3_per_atom": 24.3, "magnetic_order": "none", "dimensions_of_bonding": 3, "is_polar": false, "nearest_neighbours_Å": {"Zn–Zn": 2.55, "Ru–Zn": 2.58, "La–Ru": 2.86}, "neighbours": {"La1": "4 Ru (2 at 2.86, 1 at 3.69 and 1 at 3.83 Å, the nearest two 87° apart), 7 Zn at 3.21 to 3.33 Å and 3 La (1 at 3.82 and 2 at 3.92 Å)", "La2": "2 Ru at 2.87 Å, 6 Zn at 3.12 to 3.37 Å and 5 La (1 at 3.82, 2 at 3.92 and 2 at 3.98 Å)", "Ru": "3 Zn (1 at 2.58 and 2 at 2.59 Å) and 5 La (2 at 2.86, 2 at 2.87 and 1 at 3.69 Å)", "Zn1": "1 Zn at 2.55 Å, 2 Ru at 2.59 Å and 6 La at 3.12 to 3.30 Å", "Zn2": "1 Ru at 2.58 Å, 1 Zn at 2.78 Å (Ru–Zn–Zn 111°) and 7 La at 3.16 to 3.37 Å"}, "shortest_distances_of_other_pairs_Å": {"Ru–Ru": 3.92}, "lowest_mixture_of_other_formulas": [{"formula": "La5Ru3Zn2", "space_group": "I2_13", "share_of_atoms": 0.5, "formation_energy_eV_per_atom": -0.392, "structure_is_by_analogy": true}, {"formula": "La2RuZn4", "space_group": "P4/nmm", "share_of_atoms": 0.35, "formation_energy_eV_per_atom": -0.391, "structure_is_by_analogy": true}, {"formula": "LaZn2", "space_group": "Imma", "share_of_atoms": 0.15, "formation_energy_eV_per_atom": -0.4, "structure_is_from": "the Materials Project"}], "energy_above_that_mixture_meV_per_atom": 48}, "structure": {"cell": {"a": 11.505, "b": 3.922, "c": 12.166, "beta": 117.73}, "sites": [["La", "4i", 0.0817, 0, 0.3587], ["La", "4i", 0.2146, 0, 0.1236], ["Ru", "4i", 0.2754, 0, 0.7], ["Zn", "4i", 0.3825, 0, 0.4124], ["Zn", "4i", 0.4935, 0, 0.1114]], "relaxed_in": "r²SCAN", "before_relaxation": {"source": "a calculated one from the Alexandria database", "space_group": "C2/m", "cell": {"a": 11.535, "b": 3.956, "c": 12.144, "beta": 117.25}, "sites": [["La", "4i", 0.0798, 0, 0.3605], ["La", "4i", 0.2126, 0, 0.1232], ["Ru", "4i", 0.2767, 0, 0.7002], ["Zn", "4i", 0.3814, 0, 0.4125], ["Zn", "4i", 0.4911, 0, 0.1128]]}}, "notes_on_the_results": {"notes": ["The relaxed crystal is itself among the listed phases, one from Alexandria.", "No lower state came from starting with parallel spins."]}, "run_times": {"relaxation_and_ground_state": ["The learned potential PET-MAD, first guess at the structure, which DFT may not use (10 atoms): 16 s on 4 vCPUs (AMD EPYC).", "r²SCAN single point, 2 runs (10 atoms): 16 s (200 k-points, light settings) and 26 s (40 k-points, spin-polarised) on 4 vCPUs (AMD EPYC).", "r²SCAN single point, 3 runs (10 atoms): from 13 s (200 k-points, spin-polarised, light settings) to 16 s (432 k-points) on 16 vCPUs (AMD EPYC), summing to 44 s.", "r²SCAN relaxation (10 atoms, 180 k-points, 6 steps): 18 s on 16 vCPUs (AMD EPYC).", "r²SCAN single point with band energies (10 atoms, 200 k-points, bands at 294 k-points): 24 s on 16 vCPUs (AMD EPYC).", "Together these used 27 vCPU-minutes."]}}